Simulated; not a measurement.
{"material": "amorphous SiO₂/largely crystalline HfO₂ with an oxide layer of 75% Sc and 25% Ag", "family": "dipole layers between amorphous silica and largely crystalline hafnia", "design": {"dopant": "Sc", "codopant": "Ag", "share": 25}, "added_cations_1e14_per_cm2": {"Ag": 1.81, "Sc": 5.44}, "method": "Learned potentials made this structure. NEP89 quenched the two films, and PET-MAD relaxed them, and then, with every mass set to 25 u, melted the middle of the stack at 5000 K, held it at 3200 K for 4.5 ps, cooled it to 1400 K in 9 ps and then to 100 K, and relaxed it. r²SCAN at 500 eV (PAW, Γ point, dipole correction) then relaxed it for up to 12 steps, towards 0.12 eV/Å. Atoms tagged 0 stayed where the potentials put them, and those tagged 2 moved as one body. The undoped stacks' and crystalline oxides' values were calculated beforehand in the DFT code, with the same PAW files. A threshold shift is the vacuum step of a blank, which is the same stack with a layer of HfO₂, less this stack's.", "check_against_measurements": "This method missed its check: for six elements, differences between mean shifts were 0.32 V off, where 0.25 was allowed and predicting no change gives 0.44. That supports a large change's direction, and not its size. The other quantities are unchecked. No measured shift was compared for Ag. Measured with Sc alone, in other stacks: −0.05 V for a whole film of its oxide, with fixed charge taken out (Adachi et al., ECS Transactions 11(4), 157, 2007).", "limits": "There is no silicon channel, gate metal or fixed charge, and the layer was put at the interface by hand. The potentials have no explicit long-range electrostatics. PET-MAD's energies favour large dipoles more than r²SCAN's do, so it probably exaggerates differences between layers. The slab's free faces can set its gap. The melt's height is fixed by an assumed volume for each oxide, which the added thickness mostly repeats.", "note": "This is one small glass. Its step scatters from glass to glass by 0.6 to 1.2 V, depending on the layer, so only the mean of many is a prediction. A state's shares are as the DFT code divides it among the atoms, and another division would give other shares.", "zero_of_the_shifts": "The blank only adds HfO₂ to HfO₂, which should shift nothing, yet its vacuum step lies 0.26 ± 0.05 V from that of the stack with no layer, for an unknown cause. So the zero of these shifts is unsure by about that much, and those from the blank were mostly more negative than the measured ones.", "threshold_shift_of_all_cells_V": {"mean": -0.388, "standard_error": 0.074, "cells": 125, "mean_from_the_stack_with_no_layer": -0.122}, "r2SCAN": {"vacuum_step_hafnia_less_silica_eV": -1.29, "slab_gap_eV": 3.517, "highest_filled_state_shares": {"O": 0.64, "Si": 0.0, "Hf": 0.04, "Ag": 0.31, "Sc": 0.01}, "lowest_empty_state_shares": {"O": 0.5, "Si": 0.04, "Hf": 0.05, "Ag": 0.27, "Sc": 0.13}, "threshold_shift_V": -0.638, "largest_force_left_eV_per_angstrom": 0.113, "dopants": {"Ag": {"effective_coordination_number": 4.63, "oxygen_bond_angstrom": 2.52, "share_of_its_oxygens_on_Si": 0.73, "share_of_its_oxygens_on_Hf": 0.55}, "Sc": {"effective_coordination_number": 4.09, "oxygen_bond_angstrom": 2.019, "share_of_its_oxygens_on_Si": 0.63, "share_of_its_oxygens_on_Hf": 0.37}}, "Si_O_Si_bridges": 39, "oxygens_on_one_Si": 18, "O_O_bonds": 0}, "structure_from_the_learned_potentials": {"cell_angstrom": [10.5, 10.5, 28.0], "elements": "O O O O Si O O Si Si Si O O Si O O O O Si Si O O O O O Si Si O Si O O O O O Si Si Si O Si Si Si Si O O O O O O Si O O O O O O O O O O Si Si Si O O Si O O Si O O O Si O O O O O Hf O O Hf O O O O Hf O O O O O O O Hf O Hf O Hf O O Hf O O Hf Hf Hf Hf O Hf Hf O O Hf O O Hf O O O O O O Hf Hf O Hf O O O O O Hf Hf Hf O O Hf O Hf O O Hf O O O O Ag Sc Ag O O O O Sc O O Sc O Sc O O Sc Sc", "tags": "101101000001100010010001011001010111111110001101100101011110111010010001211112222122122111112211122211121112211212122121211121121212222212211222111111111111111111", "positions_angstrom": [[2.84, 5.721, 10.021], [8.428, 9.501, 7.179], [1.283, 2.627, 9.308], [5.47, 4.354, 15.875], [6.46, 1.243, 5.702], [7.37, 6.737, 14.132], [7.334, 5.438, 5.419], [0.918, 10.482, 6.216], [5.293, 10.36, 7.947], [8.407, 6.592, 5.878], [3.147, 2.494, 5.785], [9.254, 7.325, 12.235], [6.359, 8.019, 10.731], [2.041, 4.934, 5.756], [6.105, 4.55, 7.669], [6.341, 0.931, 7.295], [5.269, 0.062, 9.556], [0.314, 2.493, 8.029], [7.405, 8.448, 7.874], [2.194, 8.037, 9.247], [0.814, 1.424, 6.939], [8.409, 8.034, 5.047], [5.873, 8.886, 7.486], [5.108, 4.907, 10.108], [0.693, 5.272, 6.623], [1.264, 1.418, 10.426], [5.514, 1.82, 11.703], [3.574, 0.929, 5.831], [9.287, 2.164, 8.422], [5.19, 2.595, 9.183], [3.861, 0.274, 7.306], [2.18, 1.871, 11.635], [2.281, 0.068, 5.318], [1.168, 9.268, 9.066], [5.282, 2.927, 15.006], [0.074, 7.669, 11.364], [6.962, 6.618, 11.384], [1.638, 6.52, 9.338], [8.932, 2.03, 10.004], [7.96, 6.408, 12.625], [9.868, 1.085, 13.822], [7.872, 6.982, 7.37], [10.147, 10.115, 5.268], [5.003, 0.852, 5.032], [6.02, 8.934, 12.008], [10.488, 8.83, 10.184], [0.218, 3.897, 7.288], [5.834, 1.475, 10.148], [4.066, 2.921, 13.973], [9.927, 5.966, 5.852], [1.153, 6.205, 7.851], [4.953, 7.504, 10.046], [7.592, 0.254, 5.042], [10.164, 1.178, 10.673], [3.555, 4.084, 7.796], [7.461, 1.36, 10.16], [5.433, 8.567, 15.375], [8.775, 3.405, 10.819], [0.468, 3.731, 14.992], [6.264, 4.364, 6.037], [4.269, 6.179, 10.675], [1.828, 0.107, 9.653], [0.432, 6.335, 10.447], [4.898, 4.13, 8.71], [1.337, 4.789, 14.135], [6.743, 2.852, 5.588], [3.355, 4.049, 6.17], [1.258, 7.779, 12.51], [0.94, 9.397, 7.42], [4.732, 4.597, 5.482], [8.635, 9.6, 5.57], [7.375, 8.48, 9.52], [4.574, 9.681, 21.152], [8.012, 7.848, 19.258], [8.075, 5.723, 16.984], [8.533, 4.511, 19.305], [9.798, 4.494, 17.556], [7.343, 0.935, 22.912], [2.046, 9.679, 20.946], [0.803, 2.681, 22.534], [7.343, 7.937, 22.924], [9.485, 4.412, 15.335], [7.343, 4.43, 22.918], [4.9, 4.435, 22.96], [4.69, 0.792, 17.672], [4.9, 7.929, 22.963], [4.579, 2.683, 21.147], [5.522, 9.318, 18.012], [8.609, 0.926, 19.388], [0.772, 0.957, 18.236], [3.208, 4.576, 19.3], [3.091, 6.23, 17.194], [6.048, 2.682, 22.541], [9.822, 9.681, 21.155], [4.42, 4.71, 17.661], [5.23, 1.561, 15.864], [7.248, 2.512, 18.865], [4.901, 0.934, 22.963], [7.294, 6.19, 20.963], [6.047, 9.681, 22.544], [0.755, 4.31, 18.979], [3.161, 7.959, 19.227], [9.404, 0.888, 17.251], [0.798, 6.182, 22.537], [1.965, 2.675, 18.706], [1.98, 9.692, 18.811], [3.48, 10.094, 13.472], [3.46, 7.932, 21.432], [6.043, 6.182, 22.544], [9.312, 0.73, 15.311], [3.215, 9.808, 17.183], [8.707, 7.933, 21.445], [0.357, 6.176, 17.274], [7.293, 9.683, 20.959], [7.182, 6.059, 18.811], [4.577, 6.184, 21.144], [10.156, 4.435, 22.965], [8.71, 2.785, 17.407], [2.096, 7.935, 22.91], [0.663, 8.178, 18.752], [9.823, 6.185, 21.151], [1.783, 6.293, 18.779], [7.274, 9.799, 18.836], [3.153, 0.917, 19.289], [3.463, 4.433, 21.429], [3.093, 7.618, 14.621], [6.04, 4.174, 18.722], [2.05, 2.684, 20.946], [5.514, 6.56, 17.803], [2.097, 4.429, 22.903], [4.309, 8.024, 16.916], [3.465, 0.932, 21.429], [8.711, 4.434, 21.444], [10.156, 0.933, 22.963], [9.826, 2.685, 21.151], [0.802, 9.679, 22.536], [0.736, 8.931, 15.84], [8.714, 0.933, 21.441], [2.096, 0.93, 22.9], [6.749, 3.164, 14.263], [7.55, 4.959, 15.059], [2.047, 6.188, 20.95], [10.154, 7.93, 22.968], [7.299, 2.688, 20.957], [7.188, 0.885, 17.387], [7.0, 10.191, 15.317], [7.466, 2.857, 12.327], [0.166, 4.113, 11.9], [0.344, 10.441, 13.293], [3.609, 2.746, 17.531], [8.194, 4.814, 12.948], [8.565, 1.447, 12.946], [1.636, 9.228, 14.115], [4.073, 6.396, 12.276], [5.805, 1.141, 19.305], [2.406, 6.289, 13.421], [0.284, 2.456, 14.013], [10.106, 8.012, 17.024], [8.807, 9.48, 17.481], [0.868, 3.343, 16.544], [4.734, 8.505, 13.532], [3.734, 1.442, 12.728]]}, "structure_after_r2SCAN": {"cell_angstrom": [10.5, 10.5, 28.0], "elements": "O O O O Si O O Si Si Si O O Si O O O O Si Si O O O O O Si Si O Si O O O O O Si Si Si O Si Si Si Si O O O O O O Si O O O O O O O O O O Si Si Si O O Si O O Si O O O Si O O O O O Hf O O Hf O O O O Hf O O O O O O O Hf O Hf O Hf O O Hf O O Hf Hf Hf Hf O Hf Hf O O Hf O O Hf O O O O O O Hf Hf O Hf O O O O O Hf Hf Hf O O Hf O Hf O O Hf O O O O Ag Sc Ag O O O O Sc O O Sc O Sc O O Sc Sc", "tags": "101101000001100010010001011001010111111110001101100101011110111010010001211112222122122111112211122211121112211212122121211121121212222212211222111111111111111111", "positions_angstrom": [[2.85, 5.781, 9.983], [8.428, 9.501, 7.179], [1.288, 2.674, 9.29], [5.354, 4.694, 15.612], [6.46, 1.243, 5.702], [7.239, 6.94, 13.912], [7.334, 5.438, 5.419], [0.918, 10.482, 6.216], [5.293, 10.36, 7.947], [8.407, 6.592, 5.878], [3.147, 2.494, 5.785], [9.218, 7.488, 12.146], [6.332, 8.121, 10.619], [2.041, 4.934, 5.756], [6.105, 4.55, 7.669], [6.341, 0.931, 7.295], [5.25, 0.068, 9.551], [0.314, 2.493, 8.029], [7.405, 8.448, 7.874], [2.198, 8.098, 9.243], [0.814, 1.424, 6.939], [8.409, 8.034, 5.047], [5.873, 8.886, 7.486], [5.101, 4.948, 10.095], [0.693, 5.272, 6.623], [1.264, 1.488, 10.424], [5.485, 1.867, 11.695], [3.574, 0.929, 5.831], [9.287, 2.164, 8.422], [5.184, 2.606, 9.193], [3.861, 0.274, 7.306], [2.18, 2.0, 11.602], [2.281, 0.068, 5.318], [1.178, 9.332, 9.054], [5.093, 3.366, 14.639], [0.074, 7.797, 11.335], [6.934, 6.71, 11.218], [1.646, 6.582, 9.317], [8.899, 2.062, 9.989], [7.918, 6.568, 12.464], [9.856, 1.421, 13.611], [7.872, 6.982, 7.37], [10.147, 10.115, 5.268], [5.003, 0.852, 5.032], [6.031, 9.085, 11.852], [10.477, 8.918, 10.134], [0.218, 3.897, 7.288], [5.812, 1.473, 10.154], [3.998, 3.614, 13.502], [9.927, 5.966, 5.852], [1.153, 6.205, 7.851], [4.954, 7.57, 9.906], [7.592, 0.254, 5.042], [10.161, 1.28, 10.689], [3.555, 4.084, 7.796], [7.437, 1.375, 10.147], [5.421, 9.064, 15.134], [8.7, 3.496, 10.687], [0.372, 4.047, 14.788], [6.264, 4.364, 6.037], [4.284, 6.266, 10.602], [1.825, 0.171, 9.654], [0.454, 6.436, 10.457], [4.898, 4.13, 8.71], [1.369, 5.107, 14.133], [6.743, 2.852, 5.588], [3.355, 4.049, 6.17], [1.231, 7.96, 12.495], [0.94, 9.397, 7.42], [4.732, 4.597, 5.482], [8.635, 9.6, 5.57], [7.419, 8.576, 9.489], [4.389, 10.164, 20.766], [7.851, 8.339, 18.828], [7.91, 6.134, 16.668], [8.351, 5.001, 18.957], [9.627, 4.916, 17.301], [7.158, 1.418, 22.525], [1.86, 10.162, 20.559], [0.618, 3.164, 22.148], [7.157, 8.42, 22.537], [9.427, 4.779, 15.105], [7.157, 4.913, 22.531], [4.714, 4.918, 22.574], [4.536, 1.217, 17.222], [4.714, 8.412, 22.576], [4.393, 3.166, 20.76], [5.282, 9.76, 17.704], [8.346, 1.44, 18.977], [0.6, 1.383, 17.977], [3.023, 5.01, 18.933], [2.875, 6.631, 16.86], [5.863, 3.165, 22.154], [9.636, 10.164, 20.768], [4.242, 5.18, 17.324], [4.741, 1.884, 15.217], [6.932, 2.984, 18.509], [4.716, 1.417, 22.576], [7.109, 6.673, 20.576], [5.861, 10.164, 22.157], [0.595, 4.748, 18.667], [2.993, 8.422, 18.808], [9.303, 1.438, 17.038], [0.612, 6.665, 22.15], [1.839, 3.126, 18.33], [1.82, 10.133, 18.39], [3.389, 10.336, 13.31], [3.275, 8.414, 21.045], [5.857, 6.665, 22.157], [9.367, 1.211, 15.131], [3.039, 10.263, 16.725], [8.522, 8.416, 21.059], [0.088, 6.64, 17.025], [7.107, 10.166, 20.572], [6.99, 6.538, 18.443], [4.392, 6.666, 20.757], [9.97, 4.918, 22.578], [8.408, 3.258, 17.05], [1.911, 8.418, 22.523], [0.46, 8.636, 18.522], [9.638, 6.668, 20.764], [1.586, 6.757, 18.431], [7.009, 10.3, 18.46], [2.986, 1.354, 18.884], [3.278, 4.916, 21.042], [3.134, 7.942, 14.54], [5.83, 4.702, 18.461], [1.864, 3.167, 20.559], [5.34, 7.006, 17.403], [1.911, 4.911, 22.516], [4.132, 8.456, 16.536], [3.28, 1.415, 21.042], [8.526, 4.917, 21.057], [9.971, 1.416, 22.577], [9.64, 3.168, 20.764], [0.616, 10.162, 22.149], [0.617, 9.295, 15.764], [8.528, 1.416, 21.054], [1.911, 1.412, 22.513], [6.646, 3.419, 14.072], [7.459, 5.206, 14.857], [1.862, 6.671, 20.564], [9.969, 8.413, 22.581], [7.113, 3.17, 20.57], [6.675, 1.444, 16.951], [6.938, 10.819, 14.799], [7.375, 3.054, 12.171], [0.137, 4.308, 11.628], [0.361, 10.762, 13.186], [3.497, 3.205, 17.16], [8.174, 4.988, 12.784], [8.471, 1.62, 12.808], [1.594, 9.514, 14.045], [4.082, 6.618, 12.178], [5.584, 1.564, 19.001], [2.473, 6.511, 13.379], [0.193, 2.869, 13.68], [9.807, 8.489, 16.875], [8.548, 10.088, 17.114], [0.676, 3.57, 16.346], [4.709, 8.816, 13.343], [3.697, 1.741, 12.765]]}, "run_times": ["melt and quench of 2 cells with the learned potential PET-MAD, 64 runs (162 atoms): 1,986 to 4,595 s each on 4 vCPUs (AMD EPYC, Intel Xeon).", "r²SCAN relaxation, 125 runs (162 atoms): 136 to 668 s each on 16 vCPUs (AMD EPYC, Intel Xeon).", "HSE06 single point, 4 runs (162 atoms): 524 to 683 s each on 16 vCPUs (AMD EPYC)."]}